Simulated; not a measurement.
{"formula": "AgSc5Se8", "space_group": "F-43m", "property": "band gap under pressure", "method": {"name": "r²SCAN+rVV10, from cells of slightly less and more volume with the shape and atoms relaxed, at 0 K", "program": "dft", "known_error": "In our tests of r²SCAN on nine mostly stiff crystals without moments, the gap's dE/d ln V was on average 1.0 eV from the measured one and its dE/dP 7 meV per GPa, though a soft crystal's error per GPa can be many times that."}, "notes": ["The remaining notes are on the crystal's structure and ground state.", "r²SCAN+rVV10 puts Cu's and Ag's filled d levels too high, so such a compound's gap is typically 0.6 to 1.1 eV too narrow, and can close."], "structure": {"cell": {"a": 11.191}, "sites": [["Ag", "4a", 0, 0, 0], ["Sc", "4c", 0.25, 0.25, 0.25], ["Sc", "16e", 0.63, 0.63, 0.63], ["Se", "16e", 0.3827, 0.3827, 0.3827], ["Se", "16e", 0.8666, 0.8666, 0.8666]], "relaxed_in": "r²SCAN+rVV10", "starting_structure": "a calculated one from the Alexandria database"}, "values": {"gap_slope_with_pressure_meV_per_GPa": -27.5, "gap_slope_with_log_volume_eV": 1.84, "least_direct_gap_slope_with_log_volume_eV": 1.84, "hydrostatic_bulk_modulus_GPa": 66.8}, "ground_state": {"method": "r²SCAN+rVV10", "program": "dft", "energy_above_hull_meV_per_atom": 58, "band_gap_eV": 1.48, "magnetic_order": "none"}, "notes_on_the_results": {"notes": ["With 2% less and more volume (steps of 0.02 in ln V), and the shape and atoms relaxed, the pressure changes by +1.40 and −1.27 GPa, which is a bulk modulus of 66.8 GPa.", "The r²SCAN+rVV10 gap changes by −37 meV when squeezed and by +36 meV when stretched, so dE/d ln V is 1.84 eV and dE/dP is −27.5 meV per GPa.", "The gap stays direct, so the least direct gap has nearly the same slope."]}, "run_times": {"this_property": ["r²SCAN+rVV10 relaxation in a fixed cell, 3 runs (14 atoms, 5×5×5 k-mesh): from 9 s (1 step) to 17 s (4 steps) on 16 vCPUs (AMD EPYC), summing to 40 s.", "r²SCAN+rVV10 single point with band energies, 3 runs (14 atoms, 3×3×3 k-mesh, bands at 8 k-points): 13 to 14 s each on 4 vCPUs (AMD EPYC), summing to 41 s.", "Together these used 13 vCPU-minutes."]}}